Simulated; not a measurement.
{"formula": "CaSnSe2", "space_group": "P4/nmm", "property": "band gap", "method": {"name": "HSE06, without phonons or spin–orbit coupling, but for the values that name the coupling", "program": "dft", "known_error": "In our tests on 27 semiconductors to which it gave under 1 eV, HSE06 missed the measured gap by 0.2 eV on average."}, "notes": ["HSE06's band edges were sought on its k-mesh, at points where the ground state's bands lie at or near their edges, and where its own levels pointed to a narrower gap. So a place that symmetry doesn't fix is usually taken from those bands, and is only rough.", "The change that spin–orbit coupling makes to the gap is from HSE06 made self-consistent with it.", "In our tests on 16 gaps under 4 eV, HSE06 with the coupling was 0.2 eV narrower than measured on average, and it can be 1 eV narrower in an ionic crystal.", "Coordinates of k are in the reciprocal axes of the conventional cell."], "caution": "The crystal's structure or ground state is in some doubt; see the notes after the results.", "values": {"band_gap_eV": 0.63, "gap_type": "indirect, but nearly direct", "valence_top_at": "near k = (0.47, 0, 0.5)", "conduction_bottom_at": "near k = (0.46, 0, 0)", "least_direct_gap_eV": 0.64, "least_direct_gap_at": "near k = (0.46, 0, 0)", "band_gap_with_spin_orbit_eV": 0.57, "least_direct_gap_with_spin_orbit_eV": 0.58}, "structure": {"origin_choice": 2, "cell": {"a": 4.209, "c": 11.978}, "sites": [["Ca", "2c", 0.25, 0.25, 0.1247], ["Sn", "2c", 0.25, 0.25, 0.6275], ["Se", "2c", 0.25, 0.25, 0.3702], ["Se", "2c", 0.25, 0.25, 0.8766]], "relaxed_in": "r²SCAN+rVV10", "starting_structure": "a calculated one from the Open Quantum Materials Database"}, "ground_state": {"method": "r²SCAN+rVV10", "program": "dft", "energy_above_hull_meV_per_atom": 40, "band_gap_eV": 0.45, "band_gap_with_spin_orbit_eV": 0.39, "magnetic_order": "none"}, "notes_on_the_results": {"notes": ["The remaining notes are on the crystal's structure and ground state.", "The crystal's relaxation began in space group P2_1/m with 8 atoms in the primitive cell, and ended within 0.03 Å of the higher symmetry of space group P4/nmm.", "Another structure of this formula, one from Alexandria in space group P4/mmm, lies 16 meV per atom below the crystal."]}, "run_times": {"this_property": ["HSE06 single point with band energies, 2 runs (8 atoms): 10 s (18 k-points, bands at 3 k-points) and 32 s (105 k-points, bands at 9 k-points) on 16 vCPUs (AMD EPYC).", "HSE06+SOC single point with band energies (8 atoms, 18 k-points, bands at 3 k-points): 73 s on 16 vCPUs (AMD EPYC).", "Together these used 31 vCPU-minutes."]}}